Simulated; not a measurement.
{"formula": "TlSnVCl6", "space_group": "P312", "property": "effective masses", "method": {"name": "r²SCAN+U+rVV10 without spin–orbit coupling or phonons, as the bare bands' conductivity masses, averaged over each edge's carriers at 300 K", "program": "The DFT code and BoltzTraP2 26.3.1"}, "notes": ["A carrier's mass is the harmonic mean over directions.", "The distance to the next band is the least at one k-point, among the states within 0.1 eV of the edge.", "A density-of-states mass is that of one band with both spins which would hold as many carriers.", "Spin–orbit coupling on its heavy atoms can change the masses markedly.", "The moments are held in their order, which a real crystal may have lost at 300 K. Another order, even of nearly the same energy, can halve or double a heavy mass.", "These masses can depend strongly on the U, and with the same U two codes differed by a quarter in one of our tests. Real carriers in such a crystal may hop as small polarons, which are left out.", "Coordinates of k are in the reciprocal axes of the conventional cell.", "The remaining notes are on the crystal's structure and ground state.", "In our tests on five chlorides and bromides, the gap in r²SCAN with a U was up to 1.5 eV too narrow.", "r²SCAN+U+rVV10 can choose the wrong magnetic order, or give one to a crystal that really has none."], "caution": "Some of these results are doubtful; see the notes after them.", "structure": {"cell": {"a": 6.895, "c": 6.452}, "sites": [["Tl", "1a", 0, 0, 0], ["Sn", "1d", "1/3", "2/3", 0.5], ["V", "1f", "2/3", "1/3", 0.5], ["Cl", "6l", 0.3903, 0.044, 0.7172]], "relaxed_in": "r²SCAN+U+rVV10 (U = 1 eV on V)", "starting_structure": "a calculated one from the Alexandria database"}, "values": {"electron_mass_mₑ": 3.8, "electron_masses_by_direction_mₑ": {"in the ab plane": 3.4, "along c": 5.2}, "electron_density_of_states_mass_mₑ": 3.7, "effective_density_of_conduction_states_at_300_K_per_cm3": 1.8e+20, "conduction_bottom_at": "near k = (0.65, −0.31, 0.03)", "distance_to_the_next_conduction_band_of_its_spin_eV": 1.42, "distance_to_the_conduction_bottom_of_the_other_spin_eV": 1.49, "hole_mass_mₑ": 2.1, "hole_masses_by_direction_mₑ": {"in the ab plane": 1.9, "along c": 2.7}, "hole_density_of_states_mass_mₑ": 2.1, "effective_density_of_valence_states_at_300_K_per_cm3": 7.8e+19, "valence_top_at": "near k = (0.35, 0.31, 0.14)", "distance_to_the_next_valence_band_of_its_spin_eV": 0.58, "distance_to_the_valence_top_of_the_other_spin_eV": 0.49}, "ground_state": {"method": "r²SCAN+U+rVV10", "program": "dft", "energy_above_hull_meV_per_atom": 85, "magnetic_order": "ferromagnetic", "kind_of_order_is_decided_in_this_method": false}, "notes_on_the_results": {"notes": ["The gap of these bands, 0.60 eV, is well under HSE06's, 1.74, but HSE06 can overstate the gaps of such compounds, so either may be the nearer.", "The remaining notes are on the crystal's structure and ground state.", "The magnetic order is undecided, since the lowest states are too close to rank with confidence.", "The gap depends on the order: in r²SCAN+U+rVV10 and on the same k-points, another state, with opposed spins and no net moment, has a gap that is 0.08 eV wider."], "on_the_method": {"known_error": "We have no test on magnets or on bands as narrow as its electrons', whose masses depend strongly on the functional and the U, and whose real carriers often hop as small polarons."}}, "run_times": {"this_property": ["r²SCAN+U+rVV10 single point with band energies, 5 runs (9 atoms, 150 k-points, spin-polarised): from 14 s (bands at 37 k-points) to 36 s (bands at 144 k-points) on 16 vCPUs, summing to 2.1 min.", "r²SCAN+U+rVV10 single point with band energies (9 atoms, 150 k-points, bands at 2 k-points, spin-polarised): 22 s on 4 vCPUs (Intel Xeon).", "BoltzTraP2, band interpolation and Boltzmann transport (9 atoms, 3 bands, 191 irreducible k-points): 3 s on 4 vCPUs (AMD EPYC).", "Together these used 35 vCPU-minutes."]}}